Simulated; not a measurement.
{"formula": "Fe2CoAuN", "space_group": "P4/mmm", "property": "optical response and colour of a metal", "method": {"name": "r²SCAN", "program": "dft", "known_error": "In our tests on 21 metals, its reflectance near 633 nm missed the measured one by 4 percentage points in the median, but by 19 to 28 in copper, TiN and AuAl₂, and in an earlier test by 38 in VN."}, "notes": ["The spectrum is that of independent particles, without local fields or spin–orbit coupling. The free electrons' damping isn't calculated, but taken as 0.1 eV. The transitions between bands are smeared by 0.1 eV, and their lifetimes, which would smooth peaks and dips, are left out.", "A reflectance is a flat surface's at normal incidence, and the colour is that of its mirror reflection in daylight. They and ε are means over polarisations. The film is free-standing and has that mean ε, and the sunlight is AM1.5G. The sphere is far smaller than the wavelength, and a value for a range is a mean over photon energy.", "r²SCAN puts the filled d bands of Au too high, so any transitions from them begin too low, in a true metal by some tenths of an eV. These are the figures of the magnetic order that is given, and can change much with that order. The plasma energy and colour can be far off if the moments are false.", "The lowest plasmon is taken as the first energy at which ε₁ rises through zero with an ε₂ under 2, or under 5 if that zero is sharp. The strongest peak of energy loss can lie far higher. Over 8 eV ε₁ often grazes zero, so the plasmon can be many eV wide, and another zero could have counted. Its energy hasn't been tested against measurement.", "The remaining notes are on the crystal's structure and ground state.", "r²SCAN can give a metal moments that are too large, or that the real one lacks, and can choose the wrong order."], "structure": {"cell": {"a": 3.866, "c": 3.871}, "sites": [["Fe", "2e", 0, 0.5, 0.5], ["Co", "1a", 0, 0, 0], ["Au", "1c", 0.5, 0.5, 0], ["N", "1b", 0, 0, 0.5]], "relaxed_in": "r²SCAN", "starting_structure": "a calculated one from the Alexandria database"}, "values": {"unscreened_plasma_energy_of_free_electrons_eV": 3.62, "least_unscreened_plasma_energy_over_polarisations_eV": 3.48, "polarisation_of_plasmon_and_onset": "none, as they are those of the mean ε", "lowest_plasmon_eV": 10.61, "interband_onset_eV": null, "reflectance_percent": {"450 nm": 47, "550 nm": 47, "633 nm": 50, "650 nm": 51}, "permittivity_at_633_nm": {"ε1": 2.0, "ε2": 17}, "interband_ε2": {"0.5 eV": 42, "0.75 eV": 24, "1 eV": 26, "1.25 eV": 22, "1.5 eV": 20, "2 eV": 17, "3 eV": 14, "5 eV": 12}, "colour_CIELAB": {"L*": 74, "a*": 2, "b*": 1, "C*": 2}, "sunlight_absorbed_by_an_opaque_piece_percent": 48, "daylight_through_a_10_nm_film_percent": 27, "width_of_hyperbolic_range_eV": 0.0, "absorption_of_a_small_sphere_in_water_um2_per_um3": {"400 to 700 nm": 15, "700 to 1350 nm": 5.7}, "mean_interband_ε2_from_800_to_2500_nm": 25}, "ground_state": {"method": "r²SCAN", "program": "dft", "energy_above_hull_meV_per_atom": 89, "magnetic_order": "ferromagnetic"}, "notes_on_the_results": {"notes": ["The free electrons' plasma energy is 3.62 eV (3.7 across c and 3.5 along c). The mean ε₁ first rises through zero at 0.87 eV, but with an ε₂ of 25 that is too damped to count as a plasmon. The lowest zero that is sharp, or has little loss, is the plasmon at 10.61 eV.", "Up to 8 eV, the mean ε₂ of the transitions between bands has a local peak of 13 at 4.9 eV. It is already over 1 at 0.3 eV, the lowest energy that is looked at, so no onset is given. A clear window, in which it stays under 1 just above the plasmon, is looked for only where the plasmon lies under 5 eV.", "At 633 nm, depending on the polarisation, it reflects 52% across c and 47% along c, a contrast of 5 points.", "Between 0.5 and 5 eV, a small sphere of it in water absorbs with its most prominent peak at 4.18 eV, where its cross-section for each volume is 43 μm² per μm³ and ε is 0.42 + 8.2i for the polarisation that absorbs most. The sphere's plasmon needs ε₁ near −3.5 and a small ε₂.", "From 3.21 eV to 3.51 eV, ε₁ is negative for one polarisation and positive for another, and that is the widest of several such stretches. But to count as hyperbolic it has to be larger in size than ε₂ in both, and no such range is 0.05 eV wide. Within that stretch it comes nearest at 3.32 eV, where ε is 1.4 + 12i across c and −1.0 + 12i along c.", "The remaining notes are on the crystal's structure and ground state.", "The search of magnetic orders also led to another form, with space group Pmmm and 11.62 Å³ per atom, which is 3 meV per atom lower."]}, "run_times": {"this_property": ["r²SCAN single point with independent-particle optics (5 atoms, 1,458 k-points, 76 bands, k·p interpolation between the k-points, spin-polarised): 95 s on 4 vCPUs (AMD EPYC)."]}}